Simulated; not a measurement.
{"formula": "Rb2Ac2ZrS6", "space_group": "C2/m", "property": "electric field gradients and quadrupole couplings", "method": {"name": "r²SCAN+rVV10", "program": "dft", "known_error": "In our tests on 74 crystals, 83 quadrupole couplings of various elements lay typically 10% from the measured ones, and within 25% four times in five, though small ones can be far off."}, "notes": ["The gradients are for atoms at rest. Vzz is the tensor's principal value of largest size. A coupling is the size of eQVzz/h, for the isotope's tabulated quadrupole moment Q (Stone, IAEA, INDC(NDS)-0833, 2021). A site's number counts its element's sites in the structure's order.", "We haven't compared a gradient at Ac with measurement, so the known error doesn't cover it.", "The values leave out spin–orbit coupling.", "The remaining notes are on the crystal's structure and ground state.", "The gap in r²SCAN+rVV10 is typically 20 to 30% too narrow, by our tests."], "structure": {"cell": {"a": 7.363, "b": 12.475, "c": 8.076, "beta": 107.66}, "sites": [["Rb", "4g", 0, 0.1709, 0], ["Ac", "4h", 0, 0.3348, 0.5], ["Zr", "2c", 0, 0, 0.5], ["S", "4i", 0.225, 0, 0.3071], ["S", "8j", 0.2132, 0.1497, 0.6927]], "relaxed_in": "r²SCAN+rVV10", "starting_structure": "a calculated one from the Alexandria database"}, "values": {"sites": {"Rb": {"Vzz_1e21_V_per_m2": -4.33, "asymmetry": 0.19, "Vzz_axis": "at 51° to its shortest bond (to S)", "isotope": "87Rb", "quadrupole_coupling_size_MHz": 14.0, "highest_NQR_line_MHz": 7.03}, "Ac": {"Vzz_1e21_V_per_m2": 18.7, "asymmetry": 0.18}, "Zr": {"Vzz_1e21_V_per_m2": -1.77, "asymmetry": 0.05, "isotope": "91Zr", "quadrupole_coupling_size_MHz": 7.54, "highest_NQR_line_MHz": 2.26}, "S1": {"Vzz_1e21_V_per_m2": 1.73, "asymmetry": 0.29, "isotope": "33S", "quadrupole_coupling_size_MHz": 2.91, "highest_NQR_line_MHz": 1.47}, "S2": {"Vzz_1e21_V_per_m2": 2.57, "asymmetry": 0.21, "isotope": "33S", "quadrupole_coupling_size_MHz": 4.32, "highest_NQR_line_MHz": 2.18}}}, "ground_state": {"method": "r²SCAN+rVV10", "program": "dft", "energy_above_hull_meV_per_atom": 75, "magnetic_order": "none"}, "run_times": {"this_property": ["r²SCAN+rVV10 single point with electric field gradients (11 atoms, 5×5×5 k-mesh): 18 s on 16 vCPUs (Intel Xeon)."]}}